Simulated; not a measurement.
{"formula": "MgV6O15", "space_group": "Cm", "property": "plasma frequency and Fermi velocity", "method": {"name": "r²SCAN+U (U = 1 eV on V)", "program": "The DFT code and BoltzTraP2 26.3.1", "known_error": "In our tests on 28 metals, its plasma frequencies missed the measured ones by 13% in the median and were mostly too high, most of all in the magnets Fe and FeSn, at 1.7 and 2.6 times the measured."}, "notes": ["BoltzTraP2 interpolated the bands from 636 irreducible k-points. The sums over the Fermi surface are at 300 K, without spin–orbit coupling. The plasma frequency is Drude's, unscreened. All electrons are taken to have one mean free path λ, which isn't calculated. Correlations that make electrons heavier are left out.", "These figures depend on the U, and this method can leave a real Mott insulator metallic.", "These are the figures of the magnetic order that is given, and can change much with that order.", "The remaining notes are on the crystal's structure and ground state.", "r²SCAN+U can choose the wrong magnetic order, or give one to a crystal that really has none.", "A U can give moments to a compound with one d electron that really has none, as it does the metal SrVO₃, and VO₂, whose ions really pair."], "caution": "Some of these results are doubtful; see the notes after them.", "values": {"plasma_frequency_eV": 1.05, "rms_fermi_velocity_1e5_m_per_s": 3.25, "resistivity_times_mean_free_path_1e-16_ohm_m2": 144, "lowest_plasma_frequency_eV": 0.02, "highest_plasma_frequency_eV": 1.82, "resistivity_times_mean_free_path_along_best_axis_1e-16_ohm_m2": 48.0, "resistivity_times_mean_free_path_along_worst_axis_1e-16_ohm_m2": null, "spin_polarisation_of_current_percent": 100}, "structure": {"cell": {"a": 15.172, "b": 3.616, "c": 10.023, "beta": 102.16}, "sites": [["Mg", "2a", -0.0423, 0, 0.0245], ["V", "2a", 0.0896, 0, 0.5831], ["V", "2a", 0.153, 0, 0.2683], ["V", "2a", 0.299, 0, 0.5437], ["V", "2a", 0.5163, 0, 0.7807], ["V", "2a", 0.7412, 0, 0.0954], ["V", "2a", 0.7552, 0, 0.7721], ["O", "2a", 0.046, 0, 0.1991], ["O", "2a", 0.0473, 0, 0.7675], ["O", "2a", 0.1654, 0, 0.4636], ["O", "2a", 0.2121, 0, 0.1143], ["O", "2a", 0.2311, 0, 0.7308], ["O", "2a", 0.3244, 0, 0.399], ["O", "2a", 0.4179, 0, 0.6741], ["O", "2a", 0.4989, 0, 0.9444], ["O", "2a", 0.6047, 0, 0.6476], ["O", "2a", 0.6911, 0, 0.2584], ["O", "2a", 0.6974, 0, 0.9199], ["O", "2a", 0.7873, 0, 0.5907], ["O", "2a", 0.8503, 0, 0.1187], ["O", "2a", 0.8571, 0, 0.8595], ["O", "2a", 0.9956, 0, 0.4822]], "relaxed_in": "r²SCAN+U (U = 1 eV on V)", "starting_structure": "a calculated one from the Materials Project"}, "ground_state": {"method": "r²SCAN+U", "program": "dft", "energy_above_hull_meV_per_atom": 44, "magnetic_order": "ferromagnetic", "kind_of_order_is_decided_in_this_method": false}, "notes_on_the_results": {"notes": ["The plasma frequency is 1.82 eV along b, 0.03 along c and 0.02 normal to the bc plane, with a root mean square of 1.05.", "The resistivity times λ is 48.0 × 10⁻¹⁶ Ω m² along b, over 100000 along c and over 100000 normal to the bc plane, with a harmonic mean of 144. A product of over 999 isn't given as a value, since it is only rough, and the k-mesh's noise can make it far too low.", "The mean plasma frequency is 1.05 eV for the majority spin and 0.00 eV for the minority spin, which add in squares. In these sums the two spins have 0.05 and 0.00 states per eV and atom. With one relaxation time, the current's spin polarisation is 100%, in favour of the majority spin.", "A plasma frequency under 0.2 eV may be mostly the k-mesh's noise.", "Its free electrons move almost only along one direction. Such a metal often opens a gap by a Peierls distortion, which needs a larger cell or less symmetry than the relaxation allows.", "The remaining notes are on the crystal's structure and ground state.", "The crystal's relaxation moved far from the starting structure.", "The magnetic order is undecided, since the lowest states are too close to rank with confidence.", "The ground state's Fermi level lies about 0.9 eV above a gap of about 1.2 eV, with 2 electrons between them for every 22 atoms.", "The crystal comes out as a metal with its U, which suits insulators: a U favours moments, and an order of charges or orbitals that would open a gap can be missed."]}, "run_times": {"this_property": ["r²SCAN+U single point with band energies, 5 runs (22 atoms, 480 k-points, spin-polarised): from 83 s (bands at 88 k-points) to 3.3 min (bands at 636 k-points) on 16 vCPUs (AMD EPYC), summing to 11 min.", "BoltzTraP2, band interpolation and Boltzmann transport, 3 runs (22 atoms, 4 bands): from 3 s (88 irreducible k-points) to 5 s (636 irreducible k-points) on 4 vCPUs (AMD EPYC), summing to 12 s.", "Together these used 3.0 vCPU-hours."]}}